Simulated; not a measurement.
{"formula": "C7H7CaNO6", "space_group": "C2/c", "property": "Pockels effect", "method": {"name": "the symmetry of the structure as r²SCAN+rVV10 relaxed it, within 0.03 Å", "program": "dft", "known_error": "It is exact for that structure, but the relaxation can lose a weak distortion, and can't find one that the starting structure's symmetry forbids."}, "notes": ["The remaining notes are on the crystal's structure and ground state.", "The gap in r²SCAN+rVV10 is typically 20 to 30% too narrow, by our tests."], "structure": {"cell": {"a": 10.224, "b": 12.604, "c": 7.235, "beta": 107.01}, "sites": [["Ca", "4e", 0, 0.1556, 0.25], ["C", "4e", 0, 0.5749, 0.25], ["C", "8f", 0.1075, 0.4084, 0.2322], ["C", "8f", 0.1146, 0.4813, 0.7382], ["C", "8f", 0.2446, 0.4286, 0.7324], ["O", "8f", 0.0657, 0.1745, 0.5824], ["O", "8f", 0.1553, 0.0128, 0.2698], ["O", "8f", 0.248, 0.1713, 0.2683], ["N", "4e", 0, 0.3537, 0.25], ["H", "4e", 0, 0.661, 0.25], ["H", "8f", 0.0951, 0.1115, 0.6629], ["H", "8f", 0.1281, 0.2321, 0.6432], ["H", "8f", 0.1913, 0.3622, 0.2118]], "relaxed_in": "r²SCAN+rVV10", "starting_structure": "a measured one from the Crystallography Open Database"}, "values": {"largest_r_pm_per_V": 0.0, "largest_n3r_pm_per_V": 0.0, "largest_n3r_over_the_permittivity_along_the_field_pm_per_V": 0.0}, "ground_state": {"method": "r²SCAN+rVV10", "program": "dft", "energy_above_hull_meV_per_atom": 149, "magnetic_order": "none"}, "notes_on_the_results": {"notes": ["It is zero, since the crystal has an inversion centre.", "The remaining notes are on the crystal's structure and ground state.", "Its volume ends 5% smaller than in the measured structure from which it began. The calculation leaves out thermal and zero-point expansion.", "The crystal's relaxation began in space group Cc with 44 atoms in the primitive cell, and ended within 0.03 Å of the higher symmetry of space group C2/c."]}}